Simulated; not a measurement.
{"formula": "PdPt6Cu", "space_group": "Fm-3m", "property": "optical response and colour of a metal", "method": {"name": "r²SCAN", "program": "dft", "known_error": "In our tests on 21 metals, its reflectance near 633 nm missed the measured one by 4 percentage points in the median, but by 19 to 28 in copper, TiN and AuAl₂, and in an earlier test by 38 in VN."}, "notes": ["The spectrum is that of independent particles, without local fields or spin–orbit coupling. The free electrons' damping isn't calculated, but taken as 0.1 eV. The transitions between bands are smeared by 0.1 eV, and their lifetimes, which would smooth peaks and dips, are left out.", "A reflectance is a flat surface's at normal incidence, and the colour is that of its mirror reflection in daylight. They and ε are means over polarisations. The film is free-standing and has that mean ε, and the sunlight is AM1.5G. The sphere is far smaller than the wavelength, and a value for a range is a mean over photon energy.", "The lowest plasmon is taken as the first energy at which ε₁ rises through zero with an ε₂ under 2, or under 5 if that zero is sharp."], "structure": {"cell": {"a": 7.793}, "sites": [["Pd", "4a", 0, 0, 0], ["Pt", "24d", 0, 0.25, 0.25], ["Cu", "4b", 0.5, 0.5, 0.5]], "relaxed_in": "r²SCAN", "starting_structure": "a calculated one from the Open Quantum Materials Database"}, "values": {"unscreened_plasma_energy_of_free_electrons_eV": 6.96, "lowest_plasmon_eV": null, "interband_onset_eV": null, "reflectance_percent": {"450 nm": 70, "550 nm": 76, "633 nm": 77, "650 nm": 77}, "permittivity_at_633_nm": {"ε1": -23, "ε2": 22}, "interband_ε2": {"0.5 eV": 120, "0.75 eV": 71, "1 eV": 47, "1.25 eV": 34, "1.5 eV": 29, "2 eV": 21, "3 eV": 9.7, "5 eV": 4.6}, "plasmonic_quality_−ε1/ε2_at_633_nm": 1.0, "colour_CIELAB": {"L*": 90, "a*": 0, "b*": 4, "C*": 4}, "sunlight_absorbed_by_an_opaque_piece_percent": 21, "daylight_through_a_10_nm_film_percent": 19, "absorption_of_a_small_sphere_in_water_um2_per_um3": {"400 to 700 nm": 12, "700 to 1350 nm": 2.1}, "mean_interband_ε2_from_800_to_2500_nm": 54}, "ground_state": {"method": "r²SCAN", "program": "dft", "energy_above_hull_meV_per_atom": 3, "magnetic_order": "none"}, "notes_on_the_results": {"notes": ["The mean ε₁ first rises through zero at 6.09 eV, but with an ε₂ of 3.3 that is too damped to count as a plasmon. With such a loss a zero counts only if its width is under a fifth of its energy, and this one's width is 2.18 eV. The mean ε has no plasmon up to 24 eV.", "Up to 8 eV, the mean ε₂ of the transitions between bands has a local peak of 4.6 at 6.9 eV. It is already over 1 at 0.3 eV, the lowest energy that is looked at, so no onset is given.", "The absorption of a small sphere of it in water has no strong, clear peak between 0.5 and 5 eV, but rises to 112 μm² per μm³ by 5 eV. The sphere's plasmon needs ε₁ near −3.5 and a small ε₂."]}, "run_times": {"this_property": ["r²SCAN single point with independent-particle optics (8 atoms, 8×8×8 k-mesh, 147 bands, k·p interpolation between the k-points): 78 s on 4 vCPUs (AMD EPYC)."]}}